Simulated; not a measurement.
{"formula": "MgPd3Al6", "space_group": "P2_1/m", "property": "orbital make-up of the electronic states", "method": {"name": "r²SCAN, with Löwdin's projections of the states", "program": "our DFT code", "known_error": "In our tests on 61 crystals, our DFT code and VASP agreed within 0.05 eV on a centre and 1 point on a share nine times in ten, but another choice of orbitals often changes a share by 10 to 60% of itself, and typically moves a centre by 0.1 eV, or by 0.3 for an early metal's d and 0.7 for a metal's p."}, "notes": ["Our DFT code projects the states on free atoms' orbitals, made orthogonal by Löwdin's method, and our own script averages over energy, so counts and shares are approximate.", "A shell's centre is the mean energy of the middle 80% of its filled states, over all its element's atoms, and its marks are the means around their 10% and 90% points. Its count includes its share of the bonds, so a formally empty shell has one too.", "Energies are from the Fermi level, and states are counted down to −12 eV, or −17 for Al 3p. A shell may have gaps between its marks, so its centre is a mean and needn't be a level. Weight in a distant band can pull a mark far out, and the centre too.", "Densities of states are of both spins, and are converged to about 5%, except beside narrow peaks and in dips. Those at the Fermi level are averaged over about 0.1 eV, so beside a steep edge they take in its tail.", "The rest of the states lies in shells that aren't named, such as most elements' outer s, or in no orbital, as between the atoms. Most metals' empty p shells aren't projected on, so their neighbours' counts and shares take in part of that weight."], "structure": {"cell": {"a": 7.89, "b": 4.082, "c": 10.378, "beta": 98.86}, "sites": [["Mg", "2e", 0.0188, 0.25, 0.2752], ["Pd", "2e", 0.1266, 0.25, 0.5612], ["Pd", "2e", 0.3674, 0.25, 0.3269], ["Pd", "2e", 0.7506, 0.25, 0.0522], ["Al", "2e", 0.0662, 0.25, 0.9328], ["Al", "2e", 0.4201, 0.25, 0.0644], ["Al", "2e", 0.4459, 0.25, 0.5797], ["Al", "2e", 0.6767, 0.25, 0.2815], ["Al", "2e", 0.7353, 0.25, 0.81], ["Al", "2e", 0.7932, 0.25, 0.5584]], "relaxed_in": "r²SCAN", "starting_structure": "a calculated one from the Alexandria database"}, "values": {"filled_shells": {"Pd 4d": {"electrons_per_atom": 9.3, "centre_eV": -4.28, "lower_mark_eV": -5.7, "upper_mark_eV": -2.6}, "Al 3p": {"electrons_per_atom": 2.2, "centre_eV": -3.72, "lower_mark_eV": -7.7, "upper_mark_eV": -0.7}}, "states_at_the_fermi_level_per_eV_per_atom": 0.27, "mean_states_per_eV_per_atom_in_ranges_from_the_fermi_level": {"−1.5 to 0 eV": 0.34, "−0.3 to 0 eV": 0.28, "0 to 0.3 eV": 0.24, "0 to 1.5 eV": 0.24}, "shares_at_the_fermi_level_percent": {"Al 3p": 63, "Pd 4d": 13, "the rest": 24}, "states_at_the_fermi_level_per_eV_per_atom_of_its_element": {"Pd 4d": 0.12, "Al 3p": 0.28}}, "ground_state": {"method": "r²SCAN", "program": "our DFT code", "energy_above_hull_meV_per_atom": 79, "magnetic_order": "none"}, "notes_on_the_results": {"notes": ["Within 1.5 eV of the Fermi level the density of states, per eV and atom and averaged over about 0.1 eV, is highest (0.41) at −1.20 eV. Within 1.5 eV of the Fermi level it is lowest (0.16) at +0.50 eV."]}, "run_times": {"this_property": ["Our DFT code, r²SCAN single point with density of states (20 atoms, 180 k-points, 1,008-point k-mesh for the density of states): 91 s on 16 vCPUs (Intel Xeon)."]}}